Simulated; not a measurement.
{"material": "amorphous Al₄₉Y₃₆Si₁₅ oxide", "family": "silicate glasses and oxynitrides", "design": {"base": "Al", "second": "Si", "second_percent": 15, "third": "Y", "third_percent": 36, "fourth": null, "fourth_percent": 0, "nitrogen": 0}, "nominal_atomic_percent": {"Al": 19.03, "O": 61.17, "Si": 5.83, "Y": 13.98}, "method": "One cell of this glass, which learned potentials quenched from the melt and DFT then relaxed. One cell's values scatter about the glass's. Springs kept the hot anions from pairing. So fast a quench leaves more disorder than a real glass has, and the composition may really crystallise or unmix. VASP then calculated the cells in r²SCAN+rVV10 at one k-point, without spin. A cell counts as relaxed if no force is over 0.15 eV/Å. A learned potential proposes how the ions follow a strain or a field, and directions in which it slides are pinned. That can leave one cell's modulus a fifth too high. The moduli are Voigt's averages, an upper bound. Neighbours are counted within 1.32 times the cation's usual distance to its three nearest anions, and their means are over the cations. The mean bond length averages each kind of bond's median. The formation energy is from the elements' crystals and molecules, whose runs had their own cutoff and k-meshes, with no correction. The electrons' responses are plain r²SCAN's. The spectrum is of independent electrons on a finer mesh, with the empty bands raised by HSE06's shift. Tauc's line is fitted where α is 30,000 to 200,000 per cm, and no gap is given where it ends well below the cells' lowest transitions. The index is at 633 nm, from ε∞ in a finite field, with that spectrum's dispersion.", "check_against_measurements": {"summary": "Against measurements on dense films and bulk glasses of oxides and oxynitrides, this method's mean error, and its root-mean-square error in a change, were: density 1% low and 5% (45 cases); Young's modulus 18% low and 21% (29 cases); index 1% high and 3% (34 cases); dielectric constant κ 3% low and 37% (76 cases); Tauc gap 13% low and 23% (31 cases, and 1 with no value). Over amorphous materials of all sorts, they were 1% high and 2% for 50 bond lengths, and 1% high and 13% for 53 coordination numbers. No formation energy or thermal conductivity was compared.", "properties": {"density": {"bar": "met", "least_change_taken_as_resolved": "12%"}, "Young's modulus": {"bar": "missed, with an error in a change of 21% (23% among films), against a bar of 11% and 64% for predicting no change", "least_change_taken_as_resolved": "26%"}, "refractive index": {"bar": "missed, with an error in a change of 4.1% among films, against a bar of 3.5% and 19% for predicting no change", "least_change_taken_as_resolved": "7%"}, "dielectric constant κ": {"bar": "missed, with an error in a change of 37% (45% among films), against a bar of 15% and 90% for predicting no change", "least_change_taken_as_resolved": "57%"}, "Tauc gap": {"bar": "missed, with an error in a change of 23%, against a bar of 9% and 39% for predicting no change", "least_change_taken_as_resolved": "26%"}, "mean bond length": {"bar": "missed, with an error in a change of 2.7% among films, against a bar of 2% and 22% for predicting no change", "least_change_taken_as_resolved": "4%"}, "mean coordination number": {"bar": "missed, with an error in a change of 13% (15% among films), against a bar of 10% and 69% for predicting no change", "least_change_taken_as_resolved": "17%"}}}, "atoms_in_the_cell": {"Al": 20, "O": 63, "Si": 6, "Y": 14}, "density_g_per_cm3": 3.731, "youngs_modulus_gpa": 116.297, "mean_coordination": 5.1, "mean_bond_length_angstrom": 2.003, "formation_energy_ev_per_atom": -3.405, "bulk_modulus_gpa": 91.56, "shear_modulus_gpa": 45.136, "failures": [], "structure_from_the_learned_potential": {"cubic_cell_side_angstrom": 10.976, "positions_angstrom": {"Al": [[7.868, 8.722, 0.64], [2.107, 4.594, 10.614], [3.542, 2.636, 1.013], [8.319, 5.777, 2.857], [8.128, 6.684, 5.296], [2.212, 0.447, 1.434], [2.6, 7.18, 5.418], [3.767, 4.14, 6.301], [4.399, 1.632, 4.769], [6.663, 0.263, 4.954], [3.946, 8.309, 8.068], [2.129, 10.018, 9.582], [10.428, 8.066, 8.567], [5.072, 6.009, 4.393], [4.423, 9.151, 5.382], [1.762, 10.346, 4.347], [10.404, 5.283, 8.839], [2.055, 6.012, 8.104], [6.082, 6.003, 7.358], [10.43, 2.901, 10.951]], "O": [[6.669, 4.784, 8.465], [7.167, 7.847, 10.261], [1.074, 4.512, 9.06], [3.854, 7.298, 1.677], [0.715, 3.168, 6.093], [0.602, 9.284, 9.147], [6.224, 2.166, 9.152], [0.374, 6.558, 7.877], [7.412, 0.999, 0.315], [5.482, 1.157, 6.078], [3.164, 5.723, 9.571], [9.739, 5.578, 1.784], [3.933, 0.796, 1.07], [2.998, 3.036, 10.346], [3.097, 6.098, 3.901], [2.104, 2.183, 1.907], [9.703, 6.735, 9.647], [3.82, 3.109, 7.729], [6.339, 9.339, 1.37], [9.237, 9.722, 1.079], [3.064, 4.732, 1.301], [2.697, 0.38, 8.567], [7.494, 10.301, 6.323], [3.532, 8.914, 9.667], [4.555, 7.408, 5.387], [10.773, 1.598, 4.305], [2.648, 7.549, 7.275], [9.09, 2.013, 6.34], [0.576, 4.205, 0.661], [9.326, 4.034, 9.99], [10.127, 8.596, 6.826], [9.604, 4.685, 7.367], [7.44, 6.981, 6.83], [1.474, 10.761, 0.039], [5.301, 7.229, 8.403], [8.541, 1.048, 8.931], [7.896, 10.887, 3.602], [5.758, 1.484, 3.694], [2.856, 0.74, 4.666], [0.036, 9.862, 4.731], [1.327, 6.433, 1.894], [9.016, 5.403, 4.52], [3.632, 3.207, 4.849], [5.143, 4.984, 2.96], [9.1, 8.033, 4.583], [6.247, 10.602, 9.267], [5.566, 9.879, 4.326], [0.537, 4.499, 3.459], [5.274, 3.11, 1.023], [4.702, 9.57, 7.094], [0.07, 1.9, 9.654], [10.118, 1.588, 1.113], [1.313, 10.647, 2.693], [9.043, 9.377, 8.926], [2.719, 9.001, 4.921], [7.941, 7.278, 1.782], [5.261, 5.092, 6.036], [0.341, 0.837, 6.877], [6.821, 6.638, 4.1], [7.459, 4.538, 1.888], [0.714, 7.248, 5.1], [5.782, 5.485, 0.243], [2.399, 5.286, 6.436]], "Si": [[0.288, 5.178, 2.008], [10.559, 8.415, 5.281], [10.639, 1.929, 5.882], [2.925, 6.13, 2.242], [5.857, 4.532, 1.624], [7.129, 0.911, 9.747]], "Y": [[7.043, 8.834, 8.124], [1.619, 2.275, 8.282], [4.925, 4.004, 9.6], [9.958, 0.186, 2.754], [5.968, 0.552, 1.801], [1.696, 2.709, 3.908], [4.728, 0.734, 8.006], [8.157, 5.827, 10.89], [7.2, 8.775, 3.37], [10.95, 5.203, 5.694], [10.258, 10.843, 10.409], [4.964, 7.671, 10.922], [9.399, 10.744, 7.185], [8.242, 3.196, 8.079]]}}, "structure_relaxed_by_dft": {"cubic_cell_side_angstrom": 10.964, "positions_angstrom": {"Al": [[7.858, 8.703, 0.635], [2.114, 4.595, 10.601], [3.539, 2.617, 1.002], [8.309, 5.763, 2.845], [8.116, 6.678, 5.281], [2.203, 0.437, 1.439], [2.589, 7.175, 5.406], [3.759, 4.138, 6.296], [4.4, 1.639, 4.772], [6.662, 0.267, 4.955], [3.938, 8.296, 8.054], [2.12, 10.006, 9.571], [10.41, 8.053, 8.56], [5.064, 6.004, 4.393], [4.413, 9.142, 5.37], [1.749, 10.349, 4.364], [10.39, 5.274, 8.833], [2.052, 6.013, 8.093], [6.087, 5.991, 7.362], [10.424, 2.903, 10.938]], "O": [[6.679, 4.782, 8.478], [7.159, 7.827, 10.242], [1.078, 4.51, 9.048], [3.856, 7.304, 1.68], [0.731, 3.166, 6.081], [0.599, 9.279, 9.114], [6.215, 2.163, 9.145], [0.371, 6.555, 7.876], [7.421, 0.992, 0.317], [5.486, 1.166, 6.081], [3.16, 5.734, 9.559], [9.721, 5.565, 1.763], [3.924, 0.776, 1.065], [2.995, 3.033, 10.329], [3.081, 6.097, 3.898], [2.102, 2.175, 1.899], [9.688, 6.726, 9.639], [3.817, 3.108, 7.72], [6.331, 9.326, 1.367], [9.216, 9.711, 1.084], [3.061, 4.733, 1.296], [2.692, 0.388, 8.575], [7.491, 10.293, 6.324], [3.524, 8.906, 9.65], [4.546, 7.405, 5.37], [10.776, 1.593, 4.292], [2.637, 7.548, 7.257], [9.089, 2.012, 6.325], [0.583, 4.204, 0.653], [9.328, 4.031, 9.976], [10.082, 8.556, 6.822], [9.596, 4.676, 7.358], [7.436, 6.965, 6.818], [1.462, 10.731, 0.048], [5.291, 7.215, 8.389], [8.534, 1.041, 8.91], [7.893, 10.876, 3.605], [5.749, 1.48, 3.692], [2.85, 0.752, 4.686], [0.029, 9.864, 4.758], [1.321, 6.437, 1.882], [9.008, 5.4, 4.506], [3.635, 3.213, 4.841], [5.123, 4.981, 2.963], [9.087, 8.026, 4.568], [6.241, 10.581, 9.259], [5.566, 9.87, 4.327], [0.533, 4.496, 3.448], [5.264, 3.09, 1.033], [4.695, 9.558, 7.082], [0.062, 1.898, 9.636], [10.115, 1.594, 1.115], [1.311, 10.635, 2.707], [9.031, 9.369, 8.929], [2.711, 9.0, 4.913], [7.933, 7.263, 1.774], [5.252, 5.093, 6.043], [0.356, 0.833, 6.871], [6.81, 6.628, 4.084], [7.446, 4.519, 1.892], [0.708, 7.242, 5.091], [5.766, 5.471, 0.25], [2.398, 5.285, 6.426]], "Si": [[0.285, 5.179, 1.995], [10.538, 8.405, 5.278], [10.642, 1.924, 5.87], [2.921, 6.131, 2.236], [5.843, 4.517, 1.63], [7.125, 0.907, 9.736]], "Y": [[7.039, 8.822, 8.115], [1.624, 2.28, 8.277], [4.922, 3.995, 9.585], [9.94, 0.189, 2.745], [5.966, 0.548, 1.798], [1.701, 2.719, 3.897], [4.72, 0.726, 8.002], [8.132, 5.809, 10.866], [7.195, 8.77, 3.359], [10.937, 5.191, 5.681], [10.239, 10.832, 10.398], [4.955, 7.658, 10.899], [9.406, 10.721, 7.172], [8.237, 3.183, 8.064]]}}, "run_times": ["melt and quench on the learned potential PET-MAD-S 1.6 (with VASP's single points, to correct its pressure), 6 runs (98 to 103 atoms): 3,761 to 7,733 s each on 4 vCPUs (AMD EPYC, Intel Xeon).", "r²SCAN+rVV10 relaxation in VASP, 6 runs (98 to 103 atoms): 472 to 958 s each on 16 vCPUs (AMD EPYC).", "r²SCAN response to a field in VASP, 4 runs (98 to 103 atoms): 957 to 2,070 s each on 16 vCPUs (AMD EPYC, Intel Xeon).", "r²SCAN+rVV10 force constants in VASP, 4 runs (98 to 103 atoms): 652 to 3,336 s each on 16 vCPUs (AMD EPYC, Intel Xeon).", "r²SCAN+rVV10 elastic constants in VASP, 6 runs (98 to 103 atoms): 709 to 3,607 s each on 16 vCPUs (AMD EPYC, Intel Xeon).", "HSE06 levels in VASP, 4 runs (98 to 103 atoms): 112 to 262 s each on 16 vCPUs (AMD EPYC, Intel Xeon).", "r²SCAN optical spectrum in VASP, 4 runs (98 to 103 atoms): 795 to 1,215 s each on 16 vCPUs (AMD EPYC)."]}